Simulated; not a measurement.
{"formula": "La2Ni3PtSn4", "space_group": "P-4m2", "property": "plasma frequency and Fermi velocity", "method": {"name": "r²SCAN", "program": "The DFT code and BoltzTraP2 26.3.1", "known_error": "In our tests on 28 metals, its plasma frequencies missed the measured ones by 13% in the median and were mostly too high, most of all in the magnets Fe and FeSn, at 1.7 and 2.6 times the measured."}, "notes": ["BoltzTraP2 interpolated the bands from 654 irreducible k-points. The sums over the Fermi surface are at 300 K, without spin–orbit coupling. The plasma frequency is Drude's, unscreened. All electrons are taken to have one mean free path λ, which isn't calculated. Correlations that make electrons heavier are left out."], "structure": {"cell": {"a": 4.507, "c": 10.281}, "sites": [["La", "2g", 0, 0.5, 0.2438], ["Ni", "1a", 0, 0, 0], ["Ni", "2g", 0, 0.5, 0.6215], ["Pt", "1b", 0.5, 0.5, 0], ["Sn", "1c", 0.5, 0.5, 0.5], ["Sn", "1d", 0, 0, 0.5], ["Sn", "2g", 0, 0.5, 0.8659]], "relaxed_in": "r²SCAN", "starting_structure": "a calculated one from the Alexandria database"}, "values": {"plasma_frequency_eV": 4.32, "rms_fermi_velocity_1e5_m_per_s": 4.97, "resistivity_times_mean_free_path_1e-16_ohm_m2": 13.8, "lowest_plasma_frequency_eV": 3.8, "highest_plasma_frequency_eV": 4.56, "resistivity_times_mean_free_path_along_best_axis_1e-16_ohm_m2": 12.3, "resistivity_times_mean_free_path_along_worst_axis_1e-16_ohm_m2": 18.3}, "ground_state": {"method": "r²SCAN", "program": "dft", "energy_above_hull_meV_per_atom": 18, "magnetic_order": "none"}, "notes_on_the_results": {"notes": ["The plasma frequency is 4.56 eV in the ab plane and 3.80 along c, with a root mean square of 4.32. On their own k-mesh, these sums have 0.60 states per eV and atom at the Fermi level.", "The resistivity times λ is 12.3 × 10⁻¹⁶ Ω m² in the ab plane and 18.3 along c, with a harmonic mean of 13.8."]}, "run_times": {"this_property": ["r²SCAN single point with band energies (10 atoms, 216 k-points, bands at 50 k-points): 30 s on 4 vCPUs (AMD EPYC).", "r²SCAN single point with band energies, 6 runs (10 atoms, 216 k-points): from 14 s (bands at 105 k-points) to 46 s (bands at 320 k-points) on 16 vCPUs (AMD EPYC), summing to 3.2 min.", "BoltzTraP2, band interpolation and Boltzmann transport, 4 runs (10 atoms, 7 bands): from 4 s (50 irreducible k-points) to 8 s (654 irreducible k-points) on 4 vCPUs (AMD EPYC), summing to 21 s.", "Together these used 54 vCPU-minutes."]}}